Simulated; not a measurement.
{"material": "amorphous Zn₇₁Ge₁₅W₁₄ oxide", "nominal_atomic_percent": {"Ge": 6.17, "O": 58.85, "W": 5.76, "Zn": 29.22}, "how_its_cells_were_made": "The learned potential PET-MAD-S 1.6 cooled 6 melts of about 100 atoms (starting temperature 2200 to 2800 K) at 51 to 150 K/ps, with its pressure corrected to DFT's, to 45% of their starting temperature, and then to 300 K in a few ps. VASP, in r²SCAN+rVV10 without spin, then relaxed each glass's atoms and volume at 0 K. Springs kept the hot anions from pairing. So fast a quench leaves more disorder than a real glass has, and the composition may really crystallise or unmix.", "cell": "Number 1 of 6. One cell's values scatter about the glass's.", "atoms_in_the_cell": {"Ge": 6, "O": 59, "W": 6, "Zn": 29}, "structure": {"method": "A learned potential's quench, last relaxed in r²SCAN+rVV10 by our DFT code.", "cubic_cell_side_angstrom": 10.81, "positions_angstrom": {"Ge": [[8.58, 4.54, 8.79], [4.68, 10.26, 1.71], [6.67, 4.08, 4.62], [1.99, 8.97, 2.39], [10.76, 8.88, 8.19], [3.91, 8.49, 7.36]], "O": [[2.73, 0.75, 10.78], [2.11, 6.99, 4.84], [8.93, 9.05, 1.63], [7.87, 3.0, 5.3], [7.02, 4.11, 8.11], [2.46, 4.28, 4.58], [5.16, 9.73, 7.67], [0.84, 5.36, 10.07], [5.68, 3.31, 3.43], [6.32, 4.0, 0.58], [3.45, 1.34, 5.21], [0.65, 2.16, 8.89], [4.37, 9.29, 0.24], [8.95, 3.5, 10.17], [1.31, 9.38, 0.85], [3.34, 9.47, 5.99], [1.24, 5.26, 2.46], [10.55, 8.11, 9.73], [4.74, 1.22, 1.69], [6.24, 6.85, 1.32], [2.92, 8.32, 8.77], [7.29, 6.53, 6.8], [3.54, 6.08, 10.61], [0.66, 8.03, 6.85], [9.34, 0.29, 10.59], [0.8, 9.16, 3.66], [9.82, 4.29, 7.59], [8.82, 0.1, 4.4], [4.32, 5.73, 3.15], [5.89, 6.48, 9.06], [10.38, 0.85, 2.24], [2.7, 7.38, 2.18], [3.39, 9.92, 2.85], [4.45, 4.45, 8.37], [1.38, 2.54, 6.5], [8.56, 6.18, 9.43], [5.48, 1.61, 7.08], [3.07, 0.7, 7.74], [9.23, 3.44, 2.51], [8.23, 8.17, 4.1], [10.46, 2.38, 4.57], [4.44, 6.92, 6.82], [0.83, 2.7, 0.66], [7.62, 1.37, 2.42], [8.54, 1.17, 7.63], [10.07, 5.57, 4.95], [5.61, 4.61, 5.9], [0.85, 10.3, 8.76], [9.16, 9.31, 7.54], [2.22, 1.77, 2.83], [6.26, 9.76, 2.29], [3.44, 3.56, 0.73], [7.33, 8.88, 9.55], [9.18, 6.03, 1.49], [1.81, 5.39, 7.51], [6.59, 0.56, 10.38], [0.51, 0.05, 6.26], [7.35, 5.44, 3.74], [5.75, 0.04, 4.87]], "W": [[4.51, 0.41, 6.23], [9.31, 1.72, 3.25], [2.61, 5.76, 3.64], [5.57, 5.56, 7.52], [1.33, 1.1, 7.55], [2.43, 2.09, 1.1]], "Zn": [[2.36, 6.4, 9.01], [10.12, 5.19, 3.02], [7.07, 7.16, 10.44], [0.74, 6.14, 6.18], [7.08, 9.7, 4.09], [10.29, 9.52, 0.31], [2.4, 9.74, 10.06], [4.34, 7.36, 0.99], [7.77, 10.57, 1.05], [10.17, 1.96, 10.38], [2.04, 5.15, 0.7], [5.64, 9.87, 9.59], [1.81, 2.44, 4.59], [9.72, 3.76, 5.75], [0.81, 4.12, 8.49], [9.29, 0.1, 6.27], [8.29, 6.55, 5.16], [5.83, 1.44, 3.38], [1.49, 9.12, 5.46], [10.16, 6.41, 10.62], [4.79, 4.63, 10.3], [9.73, 9.33, 3.39], [7.23, 2.41, 7.16], [7.89, 7.85, 8.0], [7.9, 7.43, 2.24], [6.14, 2.11, 0.52], [8.18, 10.76, 9.07], [5.87, 5.05, 2.22], [8.29, 4.31, 0.99]]}}, "density": {"method": "The volume that VASP's r²SCAN+rVV10 gave after the learned potential's quench.", "known_error": "It was 4% from the measured density (root mean square) in 45 oxide glasses and dense films.", "g_per_cm3": 5.76}, "thermal_conductivity": {"method": "Calculated by the harmonic theory of Allen and Feldman, in r²SCAN+rVV10 without spin, by our plane-wave PAW DFT code. That relaxed the cell's atoms again at its volume, to 0.003 eV/Å, and found its force constants by perturbation theory, at 500 eV and Γ. They were interpolated to 4×4×4 wavevectors, with the long-ranged forces of the Born charges. A mode's diffusivity sums its couplings to the others by the heat flux, and we gave that sum's delta function a Gaussian's standard deviation of 0.95 meV, which is four spacings of the lower half of the modes. The modes have Bose–Einstein statistics, and the structure is frozen at every temperature. Anharmonicity, the long free paths of sound waves, any electrons' heat and a film's interfaces are left out.", "known_error": "It usually reads low, and it failed its check on films. For about 55 bulk oxide glasses at room temperature, it gave a median 0.8 of the measured value, and 0.65 to 1.1 for eight in ten. About a quarter of those were measured as diffusivities, which we multiplied by our own heat capacities. For 19 oxide and nitride films the median was 0.8 too, but that range was 0.5 to 1.6, and it predicted the changes between one laboratory's films no better than assuming none. In–Zn and In–Ga–Zn oxides read 0.45 to 0.75, and no oxide of Hf or Zr could be checked. Other temperatures are nearly unchecked, and the cold values can be much lower still, as Si₃N₄'s was at 100 K.", "at_300_k_w_per_m_k": 0.662, "along_x_y_and_z_at_300_k_w_per_m_k": [0.642, 0.669, 0.675], "by_temperature_w_per_m_k": {"100 K": 0.41, "150 K": 0.518, "200 K": 0.585, "250 K": 0.63, "300 K": 0.662, "400 K": 0.701, "500 K": 0.723, "600 K": 0.736}}, "dielectric_response": {"method": "Perturbation theory in r²SCAN+rVV10 by our DFT code, on a shifted 2×2×2 mesh, with the ions' part from the harmonic modes at Γ. One soft mode can dominate that part in a cell.", "known_error": "These weren't themselves checked against measurements. In 356 oxide cells both constants were a median 2% above those of a method in VASP, whose static constant erred by about 25% against measured oxides. That one was 1.6 to 1.8 times too high for five of nine films with much La or Zr, and only 0.4 to 0.6 of the four highest measured constants, those of Nb₂O₅, SrTa₂O₆, LaLuO₃ and a bismuth borate.", "electronic_dielectric_constant": 3.87, "static_dielectric_constant": 12.4, "mean_born_charges_e": {"Ge": 3.3, "O": -1.97, "W": 5.37, "Zn": 2.21}}, "notes_on_the_results": {"remarks": ["1 of the 6 melts showed Bragg peaks at first, and ended amorphous only when cooled again, faster."]}, "run_times": ["r²SCAN+rVV10 relaxation, perturbation theory with a field and Allen–Feldman sums in our DFT code (100 atoms): 584 s on 16 vCPUs (AMD EPYC)."]}